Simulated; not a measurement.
{"formula": "FeAt2", "space_group": "Ibam", "property": "magnetocrystalline anisotropy and orbital moments", "method": {"name": "r²SCAN with spin–orbit coupling, by second variation with a local stand-in for r²SCAN's exchange–correlation kernel in the spins' response", "program": "dft", "known_error": "On insulators with first-row d³ or high-spin d⁵ ions in our tests, it missed the measured anisotropy by up to 0.35 meV per magnetic atom."}, "notes": ["These values belong to the calculated collinear order, which may well not be the real one, and another order would have others.", "Orbital moments are means over a site's atoms, within atomic spheres, in second variation, and positive where parallel to the atom's spin.", "With so heavy an element, second variation can be a third off a self-consistent result.", "None of the insulators with first-row d³ or high-spin d⁵ ions that we set against measurement had a measured anisotropy over 0.3 meV per magnetic atom. Where the calculated one was larger, PBE and r²SCAN have differed by as much as a factor of two or three.", "The finest k-mesh has 192 points, with 245 empty bands and a smearing of 0.05 eV.", "The anisotropy is for 0 K, and includes the dipolar energy. We haven't tested the orbital moments against measurements.", "The remaining notes are on the crystal's structure and ground state.", "Nearly all the compounds of At from which the hull is built are copies of like elements' compounds, so a missing competing phase is likelier than usual.", "Spin–orbit coupling, left out unless a result names it, is strong in At. In our r²SCAN tests it raised four astatides' formation energies by 0.2 eV per At atom, lowered KAtF₄'s by as much, and narrowed the astatides' gaps by up to 0.9 eV.", "Without a U, the gap in r²SCAN+rVV10 of a compound with moments on an open d shell can be several times too narrow.", "r²SCAN+rVV10 can choose the wrong magnetic order, or give one to a crystal that really has none."], "caution": "The crystal's structure or ground state is in some doubt; see the notes after the results.", "values": {"anisotropy_constant_MJ_per_m3": 8.04, "anisotropy_energy_meV_per_magnetic_atom": 5.7, "easy_axis": "c", "hard_axis": "[1 −0.31 0]", "direction_is_clear_of_the_known_error": true, "orbital_moments_μB": {"spins along c": {"Fe": 0.191, "At": 0.009}, "spins along [1 0.81 0]": {"Fe": 0.115, "At": 0.01}}}, "structure": {"cell": {"a": 6.31, "b": 12.537, "c": 5.779}, "sites": [["Fe", "4a", 0, 0, 0.25], ["At", "8j", 0.256, 0.1288, 0]], "relaxed_in": "r²SCAN+rVV10", "starting_structure": "a guess, made by putting other elements into another crystal's structure, with its cell estimated from like compounds, by learned potentials and a fit to DFT's volumes"}, "ground_state": {"method": "r²SCAN+rVV10", "program": "dft", "energy_above_hull_meV_per_atom": 0, "magnetic_order": "antiferromagnetic"}, "notes_on_the_results": {"notes": ["In the calculated order, spins are parallel out to 5.78 Å, and opposed in all of the Fe–Fe pairs at 6.31 Å and in all at 6.94 Å. The real crystal's pattern can be another.", "Spin–orbit coupling is added to the collinear state by second variation. In r²SCAN the spin moments within atomic spheres are Fe ±3.41, At ±0.11 μB. Without spin–orbit coupling, and on a rough k-mesh, the gap is about 1.1 eV.", "The easiest direction is c. Spins along [1 0.81 0] cost 5.73 meV per magnetic atom more, and along [1 −0.31 0], the hardest, 7.00. The barrier between the first two is K = 8.04 MJ/m³, to within about 0.05 from the k-points and their smearing. The order has less symmetry than the crystal, and this is for the domain whose spins are reversed by the shortest step along [1 −1 1] and kept by that along [111].", "In meV per magnetic atom, the energy along [1 0.81 0] less that along c is made of +5.63 from spin–orbit coupling in second variation and +0.10 from the dipolar fields of every atom's moment, an anion's too (without a sample's shape). Half the change in each element's spin–orbit energy is Fe +1.18, At +1.77. That splits what two elements cause together equally between them, and would add up to the first part if second order were exact. Here the shares add up to +2.95, which is far from it, so they are at best a rough guide to which element causes the anisotropy.", "The remaining notes are on the crystal's structure and ground state.", "The crystal's relaxation moved far from the starting structure.", "The ground state's band edges weren't searched for again with spin–orbit coupling, so its gap with that may be too wide."]}, "run_times": {"this_property": ["r²SCAN single point with force-theorem magnetic anisotropy (12 atoms, 24 k-points, spin-polarised): 9.2 min on 4 vCPUs (Intel Xeon).", "r²SCAN single point with force-theorem magnetic anisotropy (12 atoms, 24 k-points, 192-point k-mesh for the non-self-consistent bands, spin-polarised): 12 min on 16 vCPUs (Intel Xeon).", "pymatgen, Ewald sums of magnetic dipoles: 1 s on 4 vCPUs (AMD EPYC).", "Together these used 3.9 vCPU-hours."]}}